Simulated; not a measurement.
{"formula": "Ni2RuPtAl4", "space_group": "R-3m", "property": "electric field gradients and quadrupole couplings", "method": {"name": "r²SCAN", "program": "our DFT code", "known_error": "These runs use's own PAW data, which differ from the ground state's."}, "notes": ["The gradients are for atoms at rest. Vzz is the tensor's principal value of largest size. A coupling is the size of eQVzz/h, for the isotope's tabulated quadrupole moment Q (Stone, IAEA, INDC(NDS)-0833, 2021). A site's number counts its element's sites in the structure's order.", "Spin–orbit coupling is left out, which can move the gradients at and beside Pt. In our tests it moved some heavy elements' by next to nothing, and Bi's in Bi₂Se₃ by over half.", "At Ni, Ru, Al1 and Al2, a coarser mesh of k-points may change the gradient by up to a quarter, or by 0.04 × 10²¹ V/m² where it is small.", "We haven't compared a gradient at Pt with measurement, so the known error doesn't cover it."], "caution": "Some of these results are doubtful; see the notes after them.", "values": {"sites": {"Ni": {"Vzz_1e21_V_per_m2": 0.43, "asymmetry": 0.0, "isotope": "61Ni", "quadrupole_coupling_size_MHz": 1.7, "highest_NQR_line_MHz": 0.85}, "Ru": {"Vzz_1e21_V_per_m2": -4.27, "asymmetry": 0.0, "isotope": "101Ru", "quadrupole_coupling_size_MHz": 47.5, "highest_NQR_line_MHz": 14.3}, "Pt": {"Vzz_1e21_V_per_m2": 2.09, "asymmetry": 0.0, "Vzz_axis": "along c (towards a neighbouring Al)"}, "Al1": {"Vzz_1e21_V_per_m2": -0.85, "asymmetry": 0.0, "isotope": "27Al", "quadrupole_coupling_size_MHz": 3.0, "highest_NQR_line_MHz": 0.901}, "Al2": {"Vzz_1e21_V_per_m2": 0.93, "asymmetry": 0.0, "isotope": "27Al", "quadrupole_coupling_size_MHz": 3.31, "highest_NQR_line_MHz": 0.993}}}, "structure": {"cell": {"a": 4.162, "c": 20.613}, "sites": [["Ni", "6c", 0, 0, 0.2525], ["Ru", "3a", 0, 0, 0], ["Pt", "3b", 0, 0, 0.5], ["Al", "6c", 0, 0, 0.1225], ["Al", "6c", 0, 0, 0.3737]], "relaxed_in": "r²SCAN", "starting_structure": "a calculated one from the Alexandria database"}, "ground_state": {"method": "r²SCAN", "program": "our DFT code", "energy_above_hull_meV_per_atom": 70, "magnetic_order": "none", "kind_of_order_is_decided_in_this_method": false}, "notes_on_the_results": {"notes": ["At Pt, a coarser mesh of k-points changes the gradient by 7%.", "By Löwdin's projections in our DFT code, Pt's d orbitals hold 9.08 electrons, and dxy + dx²−y² − (dxz + dyz)/2 − dz² is −0.03, with z along the axis of Vzz. These counts move charge from anions to cations, so they compare only between sites with like neighbours, and to about 0.03 electron. A positive imbalance makes Vzz more positive, but uneven p orbitals, which aren't counted, often outweigh it.", "The gradient at Pt is what is left of large parts that cancel.", "The gradient at Ni is less sure than the known error says. In our repeats of gradients over 0.3 × 10²¹ V/m² that passed our other checks, our DFT code's and VASP's sizes differed by over a quarter at 17 of 48 sites of Ni, against 4% of the sites of most other elements.", "The remaining notes are on the crystal's structure and ground state.", "The magnetic order is undecided, since the lowest states are too close to rank with confidence."]}, "run_times": {"this_property": ["Our DFT code, r²SCAN single point with electric field gradients (8 atoms, 4,000 k-points): 58 s on 4 vCPUs (Intel Xeon).", "Our DFT code, r²SCAN single point with electric field gradients on a coarser k-mesh as a check (8 atoms, 2,048 k-points): 33 s on 4 vCPUs (Intel Xeon).", "Our DFT code, r²SCAN single point (8 atoms, 864 k-points): 12 s on 4 vCPUs (AMD EPYC).", "Together these used 6.9 vCPU-minutes."]}}